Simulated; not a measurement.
{"formula": "GaS", "space_group": "P6_3/mmc", "property": "phonon-limited carrier mobility", "of": {"carriers": "holes"}, "method": {"name": "Iterated Boltzmann equation with all phonons and electron–phonon matrix elements in PBEsol at the structure given, dipoles and quadrupoles included, on bands that our own script fitted to HSE06's, without spin–orbit coupling", "program": "ABINIT 10.8.3, and our DFT code for HSE06's bands", "known_error": "It leaves out defects, dopants and two-phonon scattering, and in our tests on ten mobilities it gave 0.7 to 3.2 times the measured value, and typically 1.7 times. None of those ten was across layers, where GaSe's electrons got 5 to 6.5 times their measured mobility."}, "notes": ["The conductivity mass is the harmonic mean over three axes.", "Values without an axis are means over directions.", "The phonon that bends the layers is hard to interpolate, and our own script may have corrected it, which moved that phonon by 15 to 27% in two tests.", "The acoustic phonons' share is that of the resistivity's mean over directions, on the coarser mesh of wavevectors.", "The remaining notes are on the crystal's structure and ground state.", "The gap in r²SCAN+rVV10 is typically 20 to 30% too narrow, by our tests."], "caution": "Some of these results are doubtful; see the notes after them.", "values": {"drift_mobility_300K_cm2_per_V_s": 61, "drift_mobility_by_axis_300K_cm2_per_V_s": {"a": 21, "c": 140}, "weighted_mobility_300K_cm2_per_V_s": 74, "diffusion_coefficient_300K_cm2_per_s": 1.6, "momentum_relaxation_time_300K_fs": 19, "acoustic_branches_share_of_resistance_to_nearest_5_percent": 10, "conductivity_mass_300K_in_electron_masses": 0.56, "conductivity_mass_by_axis_300K_in_electron_masses": {"a": 2.6, "c": 0.22}, "density_of_states_mass_of_all_valleys_300K_in_electron_masses": 1.1, "effective_density_of_states_300K_1e19_per_cm3": 3.1, "modelled_seebeck_coefficient_at_1e18_per_cm3_300K_microvolt_per_K": 450, "modelled_highest_power_factor_300K_microwatt_per_cm_K2": 7.2, "electronic_permittivity": 5.9, "static_permittivity": 8.2, "highest_phonon_energy_meV": 45}, "structure": {"cell": {"a": 3.581, "c": 15.507}, "sites": [["Ga", "4e", 0, 0, 0.1714], ["S", "4f", "1/3", "2/3", 0.1024]], "relaxed_in": "r²SCAN+rVV10", "starting_structure": "a calculated one from the Materials Project"}, "ground_state": {"method": "r²SCAN+rVV10", "program": "our DFT code", "energy_above_hull_meV_per_atom": 0, "magnetic_order": "none"}, "notes_on_the_results": {"notes": ["The holes lie in one valley at Γ.", "The permittivities are PBEsol's, with its gap widened by 0.85 eV, as much as HSE06 widens it between PBEsol's edges. 1/ε∞ − 1/ε₀, together with the polar phonons' energy, sets how strongly those of long wavelength scatter. At shorter wavelengths the scattering keeps more of PBEsol's own screening.", "The Seebeck coefficient and the power factor are from a model with these carriers alone, in which the conductivity is a power of the energy, fitted to the Boltzmann equation's solution. The power factor is the highest within the doping that the model covers, at about 3 × 10¹⁹ per cm³. The model leaves out scattering by dopants, screening by their carriers, and phonon drag. In our tests on 19 samples of seven crystals, within the doping that it covers, it gave 0.3 to 1.4 times the measured Seebeck coefficients, and typically 0.8 times. It gave 1.2 to 6 times four measured power factors. With a third as many wavevectors the power factor is 13% higher.", "With PBEsol's own bands (conductivity mass 0.53 mₑ) and electronic permittivity (6.6), the mobility would be about 1.2 times as high. With a third as many wavevectors for the carriers, the mobility is 12% higher, so a finer mesh would probably lower it further. That is for the mean. The coarser mesh gives 22 in the basal plane and 160 along c."]}, "run_times": {"this_property": ["ABINIT, PBEsol search for band valleys with its ground state (8 atoms): 3.2 min on 32 vCPUs (AMD EPYC).", "ABINIT, PBEsol DFPT electron–phonon coupling with its ground state and iterative Boltzmann mobilities (8 atoms, 50-point q-mesh, k-meshes up to 36×36×18 near the band edge): 67 min on 60 vCPUs (AMD EPYC)."]}}